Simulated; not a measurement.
{"formula": "AgSn2Sb3", "space_group": "Cc", "property": "relaxed structure and formation energy", "method": {"name": "r²SCAN+rVV10", "program": "dft", "known_error": "On compounds with a large volume per atom in our tests, it missed measured formation enthalpies by 0.06 eV per atom and volumes by 1.7% on average. Its competing phases and elements may have used one too. Put on one zero, their energies agreed within 0.13 meV per atom in nine of ten, but about one magnetic run in fifty ended in another state."}, "notes": ["A learned potential took the relaxation's first steps, and DFT finished it. No distortion of lower symmetry was looked for, except any that an order of spins or orbitals brings, so the crystal may be unstable against one.", "The values with spin–orbit coupling rest on a further run, with no atom moved. All the others leave it out.", "The hull is built from a list of measured and predicted phases of these elements, in the same method. Most of those were relaxed by a learned potential and then loosely by DFT, which in a few left the potential's cell as it was.", "In our tests the cohesive energies of 22 transition metals missed by 0.4 eV per atom on average, and a compound carries its elements' errors in proportion.", "The states at the Fermi level are averaged over about 0.1 eV.", "A label such as Sn1 counts that element's sites, in the structure's order.", "The formation energy is relative to fcc Ag, grey Sn and rhombohedral Sb.", "Our list of phases has no other structure of this formula, so none was compared."], "structure": {"cell": {"a": 7.872, "b": 13.724, "c": 7.896, "beta": 109.16}, "sites": [["Ag", "4a", 0, 0.0844, 0], ["Sn", "4a", 0.0063, 0.2501, 0.5143], ["Sn", "4a", 0.0258, 0.4186, 0.0154], ["Sb", "4a", 0.3671, 0.0812, 0.1329], ["Sb", "4a", 0.3913, 0.2535, 0.6302], ["Sb", "4a", 0.4017, 0.423, 0.1416]], "relaxed_in": "r²SCAN+rVV10", "before_relaxation": {"source": "a calculated one from the Alexandria database", "space_group": "Cc", "cell": {"a": 8.01, "b": 13.951, "c": 8.02, "beta": 109.5}, "sites": [["Ag", "4a", 0, 0.084, 0], ["Sn", "4a", 0.0076, 0.2497, 0.515], ["Sn", "4a", 0.0252, 0.4187, 0.0157], ["Sb", "4a", 0.3668, 0.0817, 0.1316], ["Sb", "4a", 0.3925, 0.2542, 0.63], ["Sb", "4a", 0.402, 0.4235, 0.1416]]}}, "values": {"formation_energy_eV_per_atom": 0.064, "energy_above_hull_meV_per_atom": 73, "cohesive_energy_eV_per_atom": 3.02, "band_gap_eV": 0.0, "states_at_fermi_level_per_eV_per_atom": 0.05, "unenhanced_sommerfeld_coefficient_mJ_per_K2_per_mol_of_atoms": 0.13, "density_g_per_cm3": 5.86, "volume_Å3_per_atom": 33.57, "magnetic_order": "none", "formation_energy_with_spin_orbit_eV_per_atom": 0.064, "band_gap_with_spin_orbit_eV": 0.0, "states_at_fermi_level_with_spin_orbit_per_eV_per_atom": 0.07, "dimensions_of_bonding": 3, "is_polar": true, "nearest_neighbours_Å": {"Ag–Sb": 2.68, "Sn–Sb": 2.8}, "neighbours": {"Ag": "4 Sb at 2.68 to 2.73 Å [tetrahedron, angles 104 to 115°]", "Sn1": "4 Sb at 2.81 to 2.87 Å [tetrahedron, angles 106 to 112°]", "Sn2": "4 Sb (1 at 2.80 and 3 at 2.86 Å) [tetrahedron, angles 105 to 115°]", "Sb1": "1 Ag at 2.73 Å and 3 Sn (1 at 2.85 and 2 at 2.86 Å)", "Sb2": "1 Ag at 2.70 Å and 3 Sn (2 at 2.86 and 1 at 2.87 Å)", "Sb3": "2 Ag at 2.68 and 2.71 Å and 2 Sn at 2.80 and 2.81 Å"}, "lowest_mixture_of_other_formulas": [{"formula": "SnSb", "space_group": "C2/m", "share_of_atoms": 0.667, "formation_energy_eV_per_atom": -0.014, "structure_is_by_analogy": true}, {"formula": "Ag", "share_of_atoms": 0.167}, {"formula": "Sb", "share_of_atoms": 0.167}], "energy_above_that_mixture_meV_per_atom": 73}, "notes_on_the_results": {"notes": ["No moments survive from a start with parallel spins.", "It has no gap, as the valence and conduction bands overlap, by at least 0.31 eV.", "With spin–orbit coupling it has no gap, as the valence and conduction bands overlap by at least 0.34 eV. Without it there is none, as they overlap by at least 0.31 eV. The two overlaps come from different k-points, so a change in them needn't all be the coupling's."]}, "run_times": {"relaxation_and_ground_state": ["The learned potential PET-MAD, first guess at the structure, which DFT may not use (12 atoms): 9 s on 4 vCPUs (Intel Xeon).", "r²SCAN+rVV10 single point, 4 runs (12 atoms): from 16 s (100 k-points, light settings) to 73 s (240 k-points) on 4 vCPUs, summing to 2.4 min.", "r²SCAN+rVV10 relaxation (12 atoms, 96 k-points, 6 steps): 4 s on one H100 GPU.", "r²SCAN+rVV10 single point with band energies, 3 runs (12 atoms, 5×5×5 k-mesh): from 31 s (bands at 30 k-points) to 1.9 min (bands at 193 k-points) on 4 vCPUs, summing to 4.1 min.", "r²SCAN+rVV10 single point with density of states (12 atoms, 60 k-points, 480-point k-mesh for the density of states): 2.9 min on 4 vCPUs (Intel Xeon 6975P-C).", "r²SCAN+rVV10+SOC single point with density of states (12 atoms, 60 k-points, 480-point k-mesh for the density of states): 8.7 min on 16 vCPUs (Intel Xeon).", "r²SCAN+rVV10+SOC single point with band energies (12 atoms, 60 k-points, bands at 10 k-points): 4 s on one H100 GPU.", "Together these used 3.0 vCPU-hours and 8 s of an H100."]}}